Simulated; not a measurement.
{"formula": "Ca2Pd4ZnSn3", "space_group": "P-4m2", "property": "optical response and colour of a metal", "method": {"name": "r²SCAN", "program": "dft", "known_error": "In our tests on 21 metals, its reflectance near 633 nm missed the measured one by 4 percentage points in the median, but by 19 to 28 in copper, TiN and AuAl₂, and in an earlier test by 38 in VN."}, "notes": ["The spectrum is that of independent particles, without local fields or spin–orbit coupling. The free electrons' damping isn't calculated, but taken as 0.1 eV. The transitions between bands are smeared by 0.1 eV, and their lifetimes, which would smooth peaks and dips, are left out.", "A reflectance is a flat surface's at normal incidence, and the colour is that of its mirror reflection in daylight. They and ε are means over polarisations. The film is free-standing and has that mean ε, and the sunlight is AM1.5G. The sphere is far smaller than the wavelength, and a value for a range is a mean over photon energy.", "The lowest plasmon is taken as the first energy at which ε₁ rises through zero with an ε₂ under 2, or under 5 if that zero is sharp. The strongest peak of energy loss can lie far higher. Over 8 eV ε₁ often grazes zero, so the plasmon can be many eV wide, and another zero could have counted. Its energy hasn't been tested against measurement."], "structure": {"cell": {"a": 4.484, "c": 10.686}, "sites": [["Ca", "2g", 0, 0.5, 0.2501], ["Pd", "1a", 0, 0, 0], ["Pd", "1b", 0.5, 0.5, 0], ["Pd", "2g", 0, 0.5, 0.626], ["Zn", "1c", 0.5, 0.5, 0.5], ["Sn", "1d", 0, 0, 0.5], ["Sn", "2g", 0, 0.5, 0.8686]], "relaxed_in": "r²SCAN", "starting_structure": "a calculated one from the Alexandria database"}, "values": {"unscreened_plasma_energy_of_free_electrons_eV": 5.2, "least_unscreened_plasma_energy_over_polarisations_eV": 4.53, "polarisation_of_plasmon_and_onset": "across c", "lowest_plasmon_eV": 11.65, "interband_onset_eV": null, "reflectance_percent": {"450 nm": 51, "550 nm": 61, "633 nm": 69, "650 nm": 70}, "permittivity_at_633_nm": {"ε1": -9.9, "ε2": 8.4}, "interband_ε2": {"0.5 eV": 73, "0.75 eV": 46, "1 eV": 29, "1.25 eV": 20, "1.5 eV": 15, "2 eV": 7.8, "3 eV": 5.3, "5 eV": 6.0}, "plasmonic_quality_−ε1/ε2_at_633_nm": 1.2, "colour_CIELAB": {"L*": 83, "a*": -2, "b*": 10, "C*": 10}, "sunlight_absorbed_by_an_opaque_piece_percent": 31, "daylight_through_a_10_nm_film_percent": 43, "width_of_hyperbolic_range_eV": 0.0, "absorption_of_a_small_sphere_in_water_um2_per_um3": {"400 to 700 nm": 35, "700 to 1350 nm": 4.6}, "mean_interband_ε2_from_800_to_2500_nm": 33}, "ground_state": {"method": "r²SCAN", "program": "dft", "energy_above_hull_meV_per_atom": 52, "magnetic_order": "none"}, "notes_on_the_results": {"notes": ["The free electrons' plasma energy is 5.20 eV (5.5 across c and 4.5 along c). The plasmon is given for light polarised across c, where the crystal conducts best. That polarisation's ε₁ first rises through zero at 3.78 eV, but with an ε₂ of 5.0 that is too damped to count as a plasmon. With such a loss a zero counts only if its width is under a fifth of its energy, and this one's width is 2.63 eV. The lowest zero that is sharp, or has little loss, is the plasmon at 11.65 eV.", "Up to 8 eV, the mean ε₂ of the transitions between bands has a local peak of 6.2 at 4.3 eV. For light polarised across c, the ε₂ of the transitions between bands is already over 1 at 0.3 eV, the lowest energy that is looked at, so no onset is given. A clear window, in which it stays under 1 just above the plasmon, is looked for only where the plasmon lies under 5 eV.", "At 633 nm, by axis, ε is −7.6 + 8.7i across c and −15 + 7.8i along c. Depending on the polarisation, it reflects 63% across c and 80% along c, a contrast of 16 points by the unrounded values.", "Between 0.5 and 5 eV, a small sphere of it in water absorbs with its most prominent peak at 2.72 eV, where its cross-section for each volume is 61 μm² per μm³ and ε is −3.1 + 3.0i for the polarisation that absorbs most. The sphere's plasmon needs ε₁ near −3.5 and a small ε₂.", "From 3.11 eV to 3.78 eV, ε₁ is negative for one polarisation and positive for another, and that is the widest of several such stretches. But to count as hyperbolic it has to be larger in size than ε₂ in both, and no such range is 0.05 eV wide. Within that stretch it comes nearest at 3.43 eV, where ε is −1.2 + 5.4i across c and 1.1 + 5.1i along c."]}, "run_times": {"this_property": ["r²SCAN single point with independent-particle optics (10 atoms, 294 k-points, 147-point k-mesh for the optics, 169 bands, k·p interpolation between the k-points): 90 s on 4 vCPUs (AMD EPYC)."]}}